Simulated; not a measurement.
{"formula": "Ti5NbPt6", "space_group": "Cmmm", "property": "a calculation that gave no result", "of": {"calculation": "the spins' linear response", "settings": {"transition": "Curie", "functional": "r2SCAN"}}, "method": {"name": "the spins' linear response, for the crystal as relaxed in r²SCAN", "program": "dft"}, "notes": ["The remaining notes are on the crystal's structure and ground state.", "r²SCAN can give a metal moments that are too large, or that the real one lacks, and can choose the wrong order."], "caution": "The crystal's structure or ground state is in some doubt; see the notes after the results.", "structure": {"cell": {"a": 3.969, "b": 11.909, "c": 7.854}, "sites": [["Ti", "2a", 0, 0, 0], ["Ti", "4i", 0, 0.3336, 0], ["Ti", "4j", 0, 0.3352, 0.5], ["Nb", "2d", 0, 0, 0.5], ["Pt", "4l", 0, 0.5, 0.2446], ["Pt", "8n", 0, 0.1674, 0.2478]], "relaxed_in": "r²SCAN", "starting_structure": "a calculated one from the Alexandria database"}, "ground_state": {"method": "r²SCAN", "program": "dft", "energy_above_hull_meV_per_atom": 29, "magnetic_order": "ferromagnetic", "kind_of_order_is_decided_in_this_method": false}, "notes_on_the_results": {"notes": ["The calculation in r²SCAN gave no ordering temperature. The response couldn't be completed, as happens where a moment dies on the finer mesh or the state is unstable, so there are no values.", "The remaining notes are on the crystal's structure and ground state.", "The magnetic order is undecided, since the lowest states are too close to rank with confidence."]}, "run_times": {"this_calculation": ["r²SCAN single point (12 atoms, 96 k-points, spin-polarised, light settings): 24 s on 4 vCPUs (Intel Xeon).", "r²SCAN single point with exchange couplings, stopped by an error (12 atoms, 756 k-points, spin-polarised): 11 min on 16 vCPUs (Intel Xeon).", "Together these used 3.0 vCPU-hours."]}}